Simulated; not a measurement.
{"formula": "Ag6AuZn5", "space_group": "Immm", "property": "relaxed structure and formation energy", "method": {"name": "r²SCAN", "program": "dft", "known_error": "On alloys and other crystals with few anions or none in our tests, it missed measured formation enthalpies by 0.05 eV per atom and volumes by 1.5% on average. Its competing phases and elements may have used any of our builds. Put on one zero, their energies agreed within 0.13 meV per atom in nine of ten, but about one magnetic run in fifty ended in another state."}, "notes": ["A learned potential took the relaxation's first steps, and DFT finished it. No distortion of lower symmetry was looked for, except any that an order of spins or orbitals brings, so the crystal may be unstable against one.", "The values with spin–orbit coupling rest on a further run, with no atom moved. All the others leave it out.", "The hull is built from a list of measured and predicted phases of these elements, in the same method. Most of those were relaxed by a learned potential and then loosely by DFT, which in a few left the potential's cell as it was.", "In our tests the cohesive energies of 22 transition metals missed by 0.4 eV per atom on average, and a compound carries its elements' errors in proportion.", "The states at the Fermi level are averaged over about 0.1 eV.", "A label such as Ag1 counts that element's sites, in the structure's order.", "The formation energy is relative to fcc Ag, fcc Au and hcp Zn.", "Our list of phases has no other structure of this formula, so none was compared."], "values": {"formation_energy_eV_per_atom": -0.046, "energy_above_hull_meV_per_atom": 34, "cohesive_energy_eV_per_atom": 2.38, "band_gap_eV": 0.0, "states_at_fermi_level_per_eV_per_atom": 0.27, "unenhanced_sommerfeld_coefficient_mJ_per_K2_per_mol_of_atoms": 0.63, "density_g_per_cm3": 10.22, "volume_Å3_per_atom": 15.85, "magnetic_order": "none", "formation_energy_with_spin_orbit_eV_per_atom": -0.048, "band_gap_with_spin_orbit_eV": 0.0, "states_at_fermi_level_with_spin_orbit_per_eV_per_atom": 0.27, "dimensions_of_bonding": 3, "is_polar": false, "nearest_neighbours_Å": {"Ag–Zn": 2.67, "Ag–Au": 2.86}, "neighbours": {"Ag1": "6 Zn (2 at 2.67, 2 at 2.75 and 2 at 2.77 Å), 2 Au at 2.88 Å and 4 Ag at 2.99 Å", "Ag2": "7 Zn at 2.71 to 2.85 Å, 1 Au at 2.86 Å and 4 Ag (2 at 2.91 and 2 at 2.99 Å)", "Au": "8 Ag (4 at 2.86 and 4 at 2.88 Å) and 4 Zn at 2.87 Å [cuboctahedron]", "Zn1": "8 Ag (4 at 2.67 and 4 at 2.73 Å) and 4 Zn at 3.04 Å [distorted cuboctahedron]", "Zn2": "8 Ag (4 at 2.77 and 4 at 2.85 Å), 2 Au at 2.87 Å and 2 Zn at 2.98 Å [cuboctahedron]", "Zn3": "8 Ag (4 at 2.71, 2 at 2.72 and 2 at 2.75 Å) and 4 Zn (2 at 2.98 and 2 at 3.04 Å) [cuboctahedron]"}, "lowest_mixture_of_other_formulas": [{"formula": "Ag2Zn", "space_group": "P-62m", "share_of_atoms": 0.667, "formation_energy_eV_per_atom": -0.038, "structure_is_from": "Alexandria"}, {"formula": "AgAuZn2", "space_group": "Fm-3m", "share_of_atoms": 0.222, "formation_energy_eV_per_atom": -0.158, "structure_is_from": "the Materials Project"}, {"formula": "AuZn3", "space_group": "Pm-3n", "share_of_atoms": 0.111, "formation_energy_eV_per_atom": -0.18, "structure_is_from": "the Materials Project"}], "energy_above_that_mixture_meV_per_atom": 34}, "structure": {"cell": {"a": 4.205, "b": 7.226, "c": 12.523}, "sites": [["Ag", "4g", 0, 0.2726, 0], ["Ag", "8l", 0, 0.2357, 0.33], ["Au", "2b", 0, 0.5, 0.5], ["Zn", "2c", 0.5, 0.5, 0], ["Zn", "4i", 0, 0, 0.1558], ["Zn", "4j", 0.5, 0, 0.3243]], "relaxed_in": "r²SCAN", "before_relaxation": {"source": "a calculated one from the Alexandria database", "space_group": "Immm", "cell": {"a": 4.117, "b": 7.737, "c": 12.446}, "sites": [["Ag", "4g", 0, 0.2684, 0], ["Ag", "8l", 0, 0.2387, 0.3311], ["Au", "2b", 0, 0.5, 0.5], ["Zn", "2c", 0.5, 0.5, 0], ["Zn", "4i", 0, 0, 0.1572], ["Zn", "4j", 0.5, 0, 0.3252]]}}, "notes_on_the_results": {"notes": ["No lower state came from starting with parallel spins."]}, "run_times": {"relaxation_and_ground_state": ["The learned potential PET-MAD, first guess at the structure, which DFT may not use (12 atoms): 10 s on 4 vCPUs (AMD EPYC).", "r²SCAN single point, 4 runs (12 atoms): from 18 s (189 k-points, light settings) to 39 s (189 k-points, spin-polarised, light settings) on 4 vCPUs (Intel Xeon), summing to 1.8 min.", "r²SCAN single point (12 atoms, 480 k-points): 17 s on 16 vCPUs (Intel Xeon).", "r²SCAN relaxation, 2 runs (12 atoms, 8 steps): 11 s (189 k-points) and 43 s (480 k-points) on 16 vCPUs.", "r²SCAN single point with band energies (12 atoms, 240 k-points, bands at 193 k-points): 15 s on 16 vCPUs (Intel Xeon).", "r²SCAN single point with density of states (12 atoms, 135 k-points, 1,080-point k-mesh for the density of states): 15 s on 16 vCPUs (Intel Xeon).", "r²SCAN+SOC single point with density of states (12 atoms, 135 k-points, 1,080-point k-mesh for the density of states): 46 s on 16 vCPUs (Intel Xeon).", "Together these used 47 vCPU-minutes."]}}